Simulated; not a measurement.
{"material": "amorphous Al₄₉P₃₀B₂₁ oxide", "family": "silicate glasses and oxynitrides", "design": {"base": "Al", "second": "P", "second_percent": 30, "third": "B", "third_percent": 21, "fourth": null, "fourth_percent": 0, "nitrogen": 0}, "nominal_atomic_percent": {"Al": 17.5, "B": 7.5, "O": 64.29, "P": 10.71}, "method": "One cell of this glass, which learned potentials quenched from the melt and DFT then relaxed. One cell's values scatter about the glass's. Springs kept the hot anions from pairing. So fast a quench leaves more disorder than a real glass has, and the composition may really crystallise or unmix. VASP then calculated the cells in r²SCAN+rVV10 at one k-point, without spin. A learned potential proposes how the ions follow a strain or a field, and directions in which it slides are pinned. That can leave one cell's modulus a fifth too high. The moduli are Voigt's averages, an upper bound. Neighbours are counted within 1.32 times the cation's usual distance to its three nearest anions, and their means are over the cations. The mean bond length averages each kind of bond's median. The formation energy is from the elements' crystals and molecules, with no correction. The electrons' responses are plain r²SCAN's. The spectrum is of independent electrons on a finer mesh, with the empty bands raised by HSE06's shift. Tauc's line is fitted where α is 30,000 to 200,000 per cm, and no gap is given where it ends well below the cells' lowest transitions. The index is at 633 nm, from ε∞ in a finite field, with that spectrum's dispersion.", "check_against_measurements": {"summary": "Against measurements on dense films and bulk glasses of oxides and oxynitrides, this method's mean error, and its root-mean-square error in a change, were: density 1% low and 5% (45 cases); Young's modulus 18% low and 21% (29 cases); index 1% high and 3% (34 cases); dielectric constant κ 3% low and 37% (76 cases); Tauc gap 13% low and 23% (31 cases, and 1 with no value). Over amorphous materials of all sorts, they were 1% high and 2% for 50 bond lengths, and 1% high and 13% for 53 coordination numbers. No formation energy or thermal conductivity was compared.", "properties": {"density": {"bar": "met", "least_change_taken_as_resolved": "12%"}, "Young's modulus": {"bar": "missed, with an error in a change of 21% (23% among films), against a bar of 11% and 64% for predicting no change", "least_change_taken_as_resolved": "26%"}, "refractive index": {"bar": "missed, with an error in a change of 4.1% among films, against a bar of 3.5% and 19% for predicting no change", "least_change_taken_as_resolved": "7%"}, "dielectric constant κ": {"bar": "missed, with an error in a change of 37% (45% among films), against a bar of 15% and 90% for predicting no change", "least_change_taken_as_resolved": "57%"}, "Tauc gap": {"bar": "missed, with an error in a change of 23%, against a bar of 9% and 39% for predicting no change", "least_change_taken_as_resolved": "26%"}, "mean bond length": {"bar": "missed, with an error in a change of 2.7% among films, against a bar of 2% and 22% for predicting no change", "least_change_taken_as_resolved": "4%"}, "mean coordination number": {"bar": "missed, with an error in a change of 13% (15% among films), against a bar of 10% and 69% for predicting no change", "least_change_taken_as_resolved": "17%"}}}, "atoms_in_the_cell": {"Al": 18, "B": 7, "O": 65, "P": 11}, "density_g_per_cm3": 2.535, "youngs_modulus_gpa": 65.932, "mean_coordination": 3.972, "mean_bond_length_angstrom": 1.651, "formation_energy_ev_per_atom": -2.808, "bulk_modulus_gpa": 46.41, "shear_modulus_gpa": 26.097, "failures": [], "structure_from_the_learned_potential": {"cubic_cell_side_angstrom": 10.825, "positions_angstrom": {"Al": [[9.753, 7.345, 4.4], [6.051, 1.35, 7.489], [10.126, 5.045, 9.334], [0.623, 1.16, 9.99], [3.072, 5.006, 7.508], [0.638, 8.643, 6.297], [2.206, 3.534, 4.673], [2.783, 2.071, 1.471], [6.1, 5.606, 2.348], [6.271, 9.82, 5.41], [7.64, 9.099, 10.601], [1.788, 0.881, 4.207], [2.203, 10.323, 8.216], [1.521, 8.859, 10.394], [0.326, 1.351, 6.767], [8.342, 1.288, 5.321], [0.001, 1.835, 2.262], [0.39, 5.258, 6.268]], "B": [[8.021, 7.359, 6.625], [10.17, 10.296, 4.217], [7.006, 3.455, 4.151], [3.31, 7.622, 8.446], [5.76, 4.9, 10.591], [1.234, 3.431, 8.32], [1.087, 6.203, 0.118]], "O": [[6.853, 9.396, 3.829], [2.483, 3.74, 8.566], [8.806, 8.354, 7.277], [8.902, 8.211, 3.091], [2.758, 8.736, 9.038], [2.662, 6.478, 8.322], [6.365, 9.342, 7.173], [4.42, 10.328, 0.025], [9.525, 1.649, 6.494], [4.656, 4.831, 6.803], [8.299, 6.975, 5.421], [7.587, 2.408, 10.801], [4.632, 7.669, 7.984], [2.052, 4.735, 6.092], [3.988, 3.458, 4.742], [4.552, 9.021, 2.193], [4.378, 5.09, 10.566], [1.955, 2.256, 3.137], [6.399, 3.745, 5.44], [0.612, 7.426, 10.652], [10.691, 9.08, 4.7], [6.198, 4.066, 9.546], [10.255, 3.444, 2.733], [0.251, 8.296, 8.086], [0.409, 5.073, 10.643], [10.049, 5.943, 3.276], [1.384, 4.739, 3.627], [7.881, 2.462, 4.145], [0.245, 4.427, 7.933], [9.239, 1.24, 1.57], [4.324, 5.689, 2.182], [2.878, 3.831, 1.32], [7.344, 2.335, 8.236], [8.964, 10.688, 4.537], [2.37, 6.188, 0.706], [3.556, 10.391, 6.999], [3.35, 0.472, 2.09], [1.502, 2.024, 5.568], [2.404, 8.39, 6.08], [6.669, 7.027, 3.118], [0.913, 10.315, 9.628], [4.816, 2.375, 6.821], [10.295, 4.287, 5.121], [4.7, 9.057, 5.24], [0.086, 6.925, 5.829], [9.682, 1.344, 9.96], [1.097, 1.701, 0.782], [7.245, 8.683, 1.38], [6.625, 4.183, 3.115], [6.751, 0.63, 5.998], [9.168, 8.776, 9.746], [0.213, 0.377, 3.498], [6.579, 5.41, 0.655], [6.479, 8.376, 9.481], [0.905, 10.488, 6.926], [2.929, 0.802, 9.223], [6.888, 6.955, 7.373], [2.744, 10.366, 4.599], [2.332, 9.328, 1.012], [8.724, 4.056, 9.399], [7.722, 0.004, 10.763], [9.432, 6.502, 8.735], [4.136, 1.989, 0.145], [0.761, 2.117, 8.414], [5.412, 0.789, 9.039]], "P": [[3.359, 9.547, 5.726], [3.475, 5.169, 1.047], [7.4, 8.338, 2.864], [6.089, 8.131, 8.036], [8.614, 1.187, 0.199], [10.678, 4.605, 3.636], [4.952, 3.61, 5.924], [9.667, 7.995, 8.543], [7.487, 3.218, 9.443], [3.678, 9.925, 1.466], [4.244, 0.828, 10.011]]}}, "structure_relaxed_by_dft": {"cubic_cell_side_angstrom": 10.835, "positions_angstrom": {"Al": [[9.768, 7.356, 4.414], [6.057, 1.338, 7.497], [10.122, 5.054, 9.338], [0.609, 1.166, 9.994], [3.072, 5.004, 7.521], [0.642, 8.652, 6.311], [2.206, 3.528, 4.68], [2.779, 2.082, 1.459], [6.113, 5.606, 2.333], [6.272, 9.824, 5.412], [7.65, 9.117, 10.617], [1.787, 0.881, 4.19], [2.212, 10.34, 8.23], [1.514, 8.869, 10.397], [0.334, 1.346, 6.772], [8.348, 1.279, 5.329], [0.002, 1.848, 2.262], [0.391, 5.262, 6.283]], "B": [[8.029, 7.365, 6.643], [10.175, 10.301, 4.209], [7.008, 3.455, 4.151], [3.309, 7.625, 8.46], [5.765, 4.89, 10.588], [1.234, 3.437, 8.334], [1.086, 6.201, 0.113]], "O": [[6.861, 9.377, 3.844], [2.484, 3.743, 8.583], [8.807, 8.367, 7.301], [8.917, 8.222, 3.106], [2.749, 8.745, 9.041], [2.659, 6.482, 8.318], [6.353, 9.332, 7.169], [4.423, 10.351, 0.03], [9.542, 1.626, 6.492], [4.649, 4.816, 6.814], [8.315, 6.984, 5.438], [7.601, 2.416, 10.792], [4.645, 7.669, 8.03], [2.044, 4.71, 6.11], [3.984, 3.447, 4.753], [4.556, 9.055, 2.202], [4.378, 5.071, 10.564], [1.945, 2.263, 3.129], [6.388, 3.751, 5.442], [0.616, 7.432, 10.673], [10.694, 9.091, 4.721], [6.205, 4.055, 9.541], [10.267, 3.453, 2.747], [0.242, 8.315, 8.096], [0.402, 5.069, 10.647], [10.069, 5.951, 3.291], [1.384, 4.736, 3.64], [7.887, 2.462, 4.166], [0.244, 4.438, 7.943], [9.248, 1.269, 1.56], [4.341, 5.69, 2.156], [2.883, 3.839, 1.332], [7.35, 2.327, 8.231], [8.969, 10.706, 4.517], [2.384, 6.183, 0.687], [3.566, 10.396, 7.013], [3.323, 0.473, 2.083], [1.492, 2.017, 5.56], [2.408, 8.407, 6.089], [6.703, 7.02, 3.101], [0.918, 10.335, 9.644], [4.825, 2.361, 6.819], [10.306, 4.296, 5.13], [4.694, 9.082, 5.237], [0.091, 6.928, 5.846], [9.683, 1.338, 9.963], [1.089, 1.72, 0.77], [7.271, 8.701, 1.39], [6.622, 4.188, 3.116], [6.763, 0.617, 6.007], [9.18, 8.797, 9.762], [0.215, 0.372, 3.48], [6.585, 5.411, 0.638], [6.498, 8.403, 9.488], [0.918, 10.497, 6.943], [2.939, 0.804, 9.235], [6.894, 6.961, 7.398], [2.74, 10.39, 4.621], [2.345, 9.33, 0.998], [8.726, 4.06, 9.379], [7.728, 0.011, 10.786], [9.439, 6.525, 8.763], [4.142, 1.996, 0.147], [0.756, 2.119, 8.42], [5.42, 0.798, 9.055]], "P": [[3.358, 9.563, 5.736], [3.483, 5.168, 1.032], [7.418, 8.34, 2.867], [6.094, 8.135, 8.055], [8.619, 1.194, 0.194], [10.69, 4.611, 3.649], [4.95, 3.602, 5.931], [9.673, 8.013, 8.56], [7.496, 3.219, 9.428], [3.678, 9.94, 1.46], [4.251, 0.837, 10.021]]}}, "run_times": ["melt and quench on the learned potential PET-MAD-S 1.6, 6 runs (100 to 101 atoms): 3,226 to 7,491 s each on 4 vCPUs (AMD EPYC, Intel Xeon).", "r²SCAN+rVV10 relaxation in VASP, 6 runs (100 to 101 atoms): 190 to 438 s each on 16 vCPUs (AMD EPYC, Intel Xeon).", "r²SCAN response to a field in VASP, 4 runs (100 to 101 atoms): 837 to 1,371 s each on 16 vCPUs (AMD EPYC, Intel Xeon).", "r²SCAN response to a field in VASP (again, by damped steps, as the Born charges had missed their sum rule), 2 runs (100 to 101 atoms): 1,924 to 2,283 s each on 16 vCPUs (AMD EPYC).", "r²SCAN+rVV10 force constants in VASP, 4 runs (100 to 101 atoms): 411 to 733 s each on 16 vCPUs (AMD EPYC, Intel Xeon).", "r²SCAN+rVV10 elastic constants in VASP, 6 runs (100 to 101 atoms): 605 to 876 s each on 16 vCPUs (AMD EPYC, Intel Xeon).", "HSE06 levels in VASP, 4 runs (100 to 101 atoms): 90 to 136 s each on 16 vCPUs (AMD EPYC, Intel Xeon).", "r²SCAN optical spectrum in VASP, 4 runs (100 to 101 atoms): 399 to 615 s each on 16 vCPUs (AMD EPYC, Intel Xeon)."]}